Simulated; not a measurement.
{"formula": "CdSiP2", "space_group": "I-42d", "property": "the gap in a hybrid whose share of exact exchange follows the crystal's screening", "method": {"name": "a dielectric-dependent hybrid, starting from the crystal as relaxed in r²SCAN", "program": "dft", "run_in": "DD-r²SCANH with spin–orbit coupling", "in_general": "DD-r²SCANH is r²SCAN with a share 1/ε∞ of exact exchange at every range. Elements beyond Ni bring spin–orbit coupling, except beside some lanthanides. Zero-point motion, narrowing wide gaps by up to 1 eV, is omitted. Allowing for both, over 39 solids (Riemelmoser et al., 2026, Nat. Commun. 17, 8323) its mean error was 0.1 eV for gaps under 4.5 eV and 0.4 above. HSE06 rivals it only below 2 eV. The DFT code gives the permittivity and the levels, and our own scripts find the band edges among them.", "caveats": ["This hybrid has no fitted number, but its authors chose r²SCAN as its base by agreement with measured band gaps, and this crystal may have been among those compared."]}, "notes": ["The DFT code calculated the crystal as relaxed in r²SCAN, with no atom moved, in the dielectric-dependent hybrid DD-r²SCANH, which here is r²SCAN with 10.4% exact exchange at every range."], "structure": {"cell": {"a": 5.696, "c": 10.476}, "sites": [["Cd", "4a", 0, 0, 0], ["Si", "4b", 0, 0, 0.5], ["P", "8d", 0.2963, 0.25, 0.125]], "relaxed_in": "r²SCAN", "starting_structure": "a calculated one from the Open Quantum Materials Database"}, "values": {"band_gap_by_DD-r²SCANH_in_eV": 2.09, "excess_of_the_least_direct_gap_over_the_band_gap_by_DD-r²SCANH_in_eV": 0, "electronic_permittivity_by_r²SCAN": 9.61}, "notes_on_the_results": {"notes": ["That share is the inverse of the electronic permittivity, which by perturbation theory in r²SCAN is 9.61, the mean of the principal values 9.41, 9.71 and 9.71.", "Band gap in DD-r²SCANH, with spin–orbit coupling: 2.09 eV, direct, at Γ. Without the coupling the band gap is the same."]}, "run_times": {"this_calculation": ["r²SCAN DFPT permittivity and Born charges with their ground state (8 atoms, 5×5×5 k-mesh, 6×6×6 k-mesh for the field's response in a reduced basis): 2.0 min on 16 vCPUs (Intel Xeon).", "r²SCAN-based global hybrid single point with band energies (8 atoms, 75 k-points, bands at 3 k-points): 26 s on 16 vCPUs (AMD EPYC).", "r²SCAN+SOC single point with band energies (8 atoms, 32 k-points, with a search for the band edges over many further k-points): 51 s on 16 vCPUs (AMD EPYC).", "r²SCAN-based global hybrid+SOC single point (8 atoms, 75 k-points): 64 s on 16 vCPUs (AMD EPYC).", "Together these used 70 vCPU-minutes."]}}